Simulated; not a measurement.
{"formula": "BaNbVO6", "space_group": "P3", "property": "large polarons", "method": {"name": "r²SCAN, by Fröhlich's model and Feynman's solution of it, from the band masses, the Born charges and the vibrations at Γ", "program": "dft", "known_error": "In our tests on six simple semiconductors and halides, the electrons' coupling lay within 20% of the value that follows from measurements in five (listed by Devreese, arXiv:cond-mat/0004497) and was half of it in CuCl (whose measured phonon we took from memory), and holes, edges of d or f bands and compounds of Pb, Bi or Po weren't tested."}, "notes": ["Masses are in electron masses, at the polar phonons' energy from each band edge, and α is the Fröhlich coupling. The model leaves out short-range forces, which can trap a carrier whatever its α.", "Here k is in the reciprocal vectors of the cell that is given.", "The remaining notes are on the crystal's structure and ground state.", "In our tests on thirteen oxides of pentavalent V, the gap in r²SCAN was from 13% narrower than the measured one to 30% wider, and more often wider."], "values": {"electron_frohlich_coupling": null, "electron_polaron_binding_meV": null, "electron_polaron_mass_m_e": null, "hole_frohlich_coupling": 4.27, "hole_polaron_binding_meV": 265, "hole_polaron_mass_m_e": 6.7, "mean_longitudinal_polar_phonon_meV": 59}, "structure": {"cell": {"a": 5.203, "c": 5.691}, "sites": [["Ba", "1a", 0, 0, 0], ["Nb", "1b", "1/3", "2/3", 0.4543], ["V", "1c", "2/3", "1/3", 0.5493], ["O", "3d", 0.3961, 0.0156, 0.3083], ["O", "3d", 0.4084, 0.397, 0.6957]], "relaxed_in": "r²SCAN", "starting_structure": "a calculated one from the Alexandria database"}, "ground_state": {"method": "r²SCAN", "program": "dft", "energy_above_hull_meV_per_atom": 58, "magnetic_order": "none"}, "notes_on_the_results": {"notes": ["ε∞ is 4.26 and ε₀ is 20.4, and 1/ε∞ − 1/ε₀, as a mean over directions, is 0.184. The longitudinal polar modes that screen most lie between 17 and 102 meV. One mean stands for them only roughly.", "Electrons, at a point near k = (0.65, −0.32, 0.13): the conductivity mass is 10, and α uses ⟨√m⟩² = 6.8. Summed over the polar modes, α is 7.86, and with a mean phonon of 58 meV the length √(ħ/2mω) is 3.1 Å. The polaron is bound by 545 meV, and its mass is 310. The polaron's binding and mass are unsure, since so strongly coupled a carrier may well trap itself and hop, which a large polaron's model doesn't describe. Many carriers would lie further from the edge than the band was followed, so the conductivity mass and the polaron's mass are rough. None of these numbers for the electrons counts as a value, since in r²SCAN another valley at L, or a flat stretch of the band, lies within 0.05 eV of their edge, and the model leaves that out.", "Holes, at Γ: the conductivity mass is 2.3, and α uses ⟨√m⟩² = 2.1. Summed over the polar modes, α is 4.27, and with a mean phonon of 58 meV the length √(ħ/2mω) is 5.6 Å. The polaron is bound by 265 meV, and its mass is 6.7. So heavy a carrier, with so short a length, may really be a small polaron, which this model doesn't describe. Another valley at L, 0.14 eV further from the gap, is left out.", "Each band within 0.12 eV of an edge is calculated out to 0.4 Å⁻¹ from it, and interpolated smoothly between the calculated directions. The conductivity mass is from the carriers' mean squared speed in those bands, by Boltzmann's weights. Their kT is set to two fifths of the phonons' energy, so that a parabolic band's current would be carried at that energy.", "For the coupling and the range of masses, a band is taken as a parabola in each direction, which understates α and the polaron's mass where it flattens further out. Where it doesn't reach the phonons' energy, the parabola is fitted where it comes nearest to that, and is rough. In the coupling, a split-off band counts by its Boltzmann factor at 300 K, or is left out if it's over 0.04 eV away and flat in some direction. A polaron's mass is the conductivity mass times the factor that Feynman's whole solution gives for the ellipsoid that best fits its band."]}, "run_times": {"this_property": ["r²SCAN DFPT Γ-point phonons, permittivity and Born charges with their ground state (9 atoms, 81 k-points, further k-points of its own for the field's response): 29 s on 16 vCPUs (Intel Xeon).", "r²SCAN single point with band energies (9 atoms, 81 k-points, bands at 392 k-points): 10 s on 16 vCPUs (AMD EPYC).", "r²SCAN single point with band energies, 7 runs (9 atoms, 81 k-points): from 6 s (bands at 1 k-point) to 26 s (bands at 77 k-points) on 4 vCPUs, summing to 92 s.", "Together these used 17 vCPU-minutes."]}}